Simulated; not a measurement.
{"formula": "K3PaSi2O8", "space_group": "P-3m1", "property": "electric field gradients and quadrupole couplings", "method": {"name": "r²SCAN", "program": "dft", "known_error": "In our tests on 74 crystals, 83 quadrupole couplings of various elements lay typically 10% from the measured ones, and within 25% four times in five, though small ones can be far off."}, "notes": ["The gradients are for atoms at rest. Vzz is the tensor's principal value of largest size. A coupling is the size of eQVzz/h, for the isotope's tabulated quadrupole moment Q (Stone, IAEA, INDC(NDS)-0833, 2021). A site's number counts its element's sites in the structure's order. The gradients are calculated with harder PAW data than usual, which can change the gradients at elements other than Pa by about a tenth.", "Spin–orbit coupling is left out, which can move the gradients at and beside Pa. In our tests it moved some heavy elements' by next to nothing, and Bi's in Bi₂Se₃ by over half.", "The remaining notes are on the crystal's structure and ground state.", "Few compounds of Pa have been made, so a missing competing phase is likelier than usual.", "Where empty 5f levels set the gap, that in r²SCAN can be far narrower than a hybrid functional's, and we haven't tested it against measurement.", "With spin–orbit coupling a gap in r²SCAN is usually too narrow, so it needn't be nearer the real one than the gap without."], "values": {"sites": {"K1": {"Vzz_1e21_V_per_m2": 0.81, "asymmetry": 0.0, "isotope": "39K", "quadrupole_coupling_size_MHz": 1.18, "highest_NQR_line_MHz": 0.592}, "K2": {"Vzz_1e21_V_per_m2": -2.16, "asymmetry": 0.0, "isotope": "39K", "quadrupole_coupling_size_MHz": 3.15, "highest_NQR_line_MHz": 1.58}, "Pa": {"Vzz_1e21_V_per_m2": -7.51, "asymmetry": 0.0, "Vzz_axis": "along c"}, "Si": {"Vzz_1e21_V_per_m2": -3.93, "asymmetry": 0.0}, "O1": {"Vzz_1e21_V_per_m2": 2.76, "asymmetry": 0.0, "isotope": "17O", "quadrupole_coupling_size_MHz": 1.71, "highest_NQR_line_MHz": 0.512}, "O2": {"Vzz_1e21_V_per_m2": 4.42, "asymmetry": 0.08, "isotope": "17O", "quadrupole_coupling_size_MHz": 2.74, "highest_NQR_line_MHz": 0.82}}}, "structure": {"cell": {"a": 5.672, "c": 8.123}, "sites": [["K", "1a", 0, 0, 0], ["K", "2d", "1/3", "2/3", 0.2341], ["Pa", "1b", 0, 0, 0.5], ["Si", "2d", "1/3", "2/3", 0.7356], ["O", "2d", "1/3", "2/3", 0.9288], ["O", "6i", 0.1775, 0.8225, 0.6584]], "relaxed_in": "r²SCAN", "starting_structure": "a calculated one from the Alexandria database"}, "ground_state": {"method": "r²SCAN", "program": "dft", "energy_above_hull_meV_per_atom": 39, "magnetic_order": "none"}, "run_times": {"this_property": ["r²SCAN single point with electric field gradients (14 atoms, 240 k-points, 800 eV cutoff): 21 s on 4 vCPUs (Intel Xeon)."]}}